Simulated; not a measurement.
{"formula": "LaAgMo2O8", "space_group": "I-4", "property": "infrared spectrum", "method": {"name": "r²SCAN, from the harmonic vibrations at Γ and the Born charges", "program": "dft", "known_error": "In our tests of r²SCAN on 200 measured infrared and Raman lines of 41 crystals, half of the frequencies were within 1.6% and nine in ten within 7%, soft ones worst, but no intensity was compared with a measurement."}, "notes": ["By symmetry, the optical modes are 6A, seen in Raman spectra alone; and 9B + 9E, seen in both Raman and infrared spectra.", "Only a few kinds of bond are examined in naming a mode's motion, so it may also stretch others.", "The lines are at their harmonic, transverse frequencies. Stability away from Γ wasn't calculated. Intensities are areas, averaged over directions and for a mole of the formula as it's written. A relative one has the largest as 100, and is null where symmetry forbids the line. Brackets give the direction of the field that is absorbed. Only the main shares of the kinetic energy are given.", "The remaining notes are on the crystal's structure and ground state.", "r²SCAN puts Cu's and Ag's filled d levels too high, so such a compound's gap is typically 0.8 to 1.5 eV too narrow, and can close."], "structure": {"cell": {"a": 5.372, "c": 11.588}, "sites": [["Ag", "2a", 0, 0, 0], ["La", "2c", 0, 0.5, 0.25], ["Mo", "2b", 0, 0, 0.5], ["Mo", "2d", 0, 0.5, 0.75], ["O", "8g", 0.1407, 0.2336, 0.4133], ["O", "8g", 0.1482, 0.7372, 0.832]], "relaxed_in": "r²SCAN", "starting_structure": "a calculated one from the Alexandria database"}, "values": {"infrared_active_lines": 18, "strongest_line_cm-1": 778, "its_intensity_km_per_mol": 3810, "total_intensity_km_per_mol": 10312, "highest_polar_longitudinal_frequency_cm-1": 896, "lines": [{"frequency_cm-1": 76, "symmetry": "E (⊥ c)", "relative_intensity": 0, "raman_active": true, "kinetic_energy": "Ag 77%"}, {"frequency_cm-1": 83, "symmetry": "B (∥ c)", "relative_intensity": 0, "raman_active": true, "kinetic_energy": "Ag 42%, Mo 31%, La 16%"}, {"frequency_cm-1": 108, "symmetry": "B (∥ c)", "relative_intensity": 1, "raman_active": true, "kinetic_energy": "Mo 43%, Ag 39%, O 16%"}, {"frequency_cm-1": 120, "symmetry": "E (⊥ c)", "relative_intensity": 0, "raman_active": true, "kinetic_energy": "O 57%, Mo 40%"}, {"frequency_cm-1": 131, "symmetry": "E (⊥ c)", "relative_intensity": 17, "raman_active": true, "kinetic_energy": "O 44%, La 43%"}, {"frequency_cm-1": 156, "symmetry": "E (⊥ c)", "relative_intensity": 3, "raman_active": true, "kinetic_energy": "O 47%, Mo 35%, La 17%"}, {"frequency_cm-1": 156, "symmetry": "B (∥ c)", "relative_intensity": 5, "raman_active": true, "kinetic_energy": "La 55%, Mo 28%, O 16%"}, {"frequency_cm-1": 188, "symmetry": "A", "relative_intensity": null, "raman_active": true, "kinetic_energy": "O 100%", "motion": "turns MoO₄ groups"}, {"frequency_cm-1": 240, "symmetry": "B (∥ c)", "relative_intensity": 7, "raman_active": true, "kinetic_energy": "O 85%", "motion": "bends MoO₄ groups"}, {"frequency_cm-1": 240, "symmetry": "A", "relative_intensity": null, "raman_active": true, "kinetic_energy": "O 100%", "motion": "turns MoO₄ groups"}, {"frequency_cm-1": 242, "symmetry": "E (⊥ c)", "relative_intensity": 4, "raman_active": true, "kinetic_energy": "O 92%", "motion": "turns MoO₄ groups"}, {"frequency_cm-1": 301, "symmetry": "E (⊥ c)", "relative_intensity": 10, "raman_active": true, "kinetic_energy": "O 84%, Mo 15%", "motion": "bends MoO₄ groups"}, {"frequency_cm-1": 312, "symmetry": "A", "relative_intensity": null, "raman_active": true, "kinetic_energy": "O 100%", "motion": "bends MoO₄ groups"}, {"frequency_cm-1": 313, "symmetry": "B (∥ c)", "relative_intensity": 0, "raman_active": true, "kinetic_energy": "O 99%", "motion": "bends MoO₄ groups"}, {"frequency_cm-1": 374, "symmetry": "B (∥ c)", "relative_intensity": 0, "raman_active": true, "kinetic_energy": "O 95%", "motion": "bends MoO₄ groups"}, {"frequency_cm-1": 382, "symmetry": "E (⊥ c)", "relative_intensity": 1, "raman_active": true, "kinetic_energy": "O 93%", "motion": "bends MoO₄ groups"}, {"frequency_cm-1": 399, "symmetry": "B (∥ c)", "relative_intensity": 3, "raman_active": true, "kinetic_energy": "O 97%", "motion": "bends MoO₄ groups"}, {"frequency_cm-1": 410, "symmetry": "A", "relative_intensity": null, "raman_active": true, "kinetic_energy": "O 100%", "motion": "bends MoO₄ groups"}, {"frequency_cm-1": 758, "symmetry": "B (∥ c)", "relative_intensity": 69, "raman_active": true, "kinetic_energy": "O 81%, Mo 19%", "motion": "stretches Mo–O antisymmetrically"}, {"frequency_cm-1": 769, "symmetry": "E (⊥ c)", "relative_intensity": 48, "raman_active": true, "kinetic_energy": "O 77%, Mo 23%", "motion": "stretches Mo–O antisymmetrically"}, {"frequency_cm-1": 778, "symmetry": "E (⊥ c)", "relative_intensity": 100, "raman_active": true, "kinetic_energy": "O 78%, Mo 22%", "motion": "stretches Mo–O antisymmetrically"}, {"frequency_cm-1": 816, "symmetry": "B (∥ c)", "relative_intensity": 0, "raman_active": true, "kinetic_energy": "O 77%, Mo 23%", "motion": "stretches Mo–O antisymmetrically"}, {"frequency_cm-1": 876, "symmetry": "A", "relative_intensity": null, "raman_active": true, "kinetic_energy": "O 100%", "motion": "stretches Mo–O symmetrically"}, {"frequency_cm-1": 893, "symmetry": "A", "relative_intensity": null, "raman_active": true, "kinetic_energy": "O 100%", "motion": "stretches Mo–O symmetrically"}]}, "ground_state": {"method": "r²SCAN", "program": "dft", "energy_above_hull_meV_per_atom": 0, "magnetic_order": "none"}, "notes_on_the_results": {"notes": ["The Born charges, as means over directions and each element's atoms, are 1.43 for Ag, 4.97 for La, 4.80 for Mo and −2.00 for O. A line's dipole needn't follow from the mean Born charges, since their principal values run from −3.96 to −0.97 for O."]}, "run_times": {"this_property": ["r²SCAN DFPT Γ-point phonons, permittivity and Born charges with their ground state (12 atoms, 5×5×5 k-mesh, further k-points of its own for the field's response): 27 s on 16 vCPUs (AMD EPYC)."]}}